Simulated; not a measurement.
{"formula": "La2CuScTe5", "space_group": "Cmc2_1", "property": "surface energy and band edges", "of": {"face": "(0 4 1)", "terminations": ["La, with Te at 0.14 Å and Te at 0.54 Å beneath it as cut", "Cu, with CuTe at 0.36 Å beneath it as cut"]}, "method": {"name": "r²SCAN+rVV10 on a slab", "program": "dft"}, "notes": ["The cut breaks 9.3 La–Te (3.24 to 3.46 Å), 2.5 Sc–Te (2.79 to 3.02 Å) and 1.7 Cu–Te (2.59 to 2.61 Å) bonds per nm², besides 1.7 Cu–Sc (3.16 Å) contacts, for the two new faces together.", "The slab's two sides differ, so its energy and stress are their means, and any pair of numbers is in the order of the terminations.", "The slab is bare and stoichiometric. A learned potential (PET-OMat) chose its cut.", "The values leave out spin–orbit coupling.", "The remaining notes are on the crystal's structure and ground state.", "r²SCAN+rVV10 puts Cu's and Ag's filled d levels too high, so such a compound's gap is typically 0.6 to 1.1 eV too narrow, and can close."], "caution": "Some of these results are doubtful; see the notes after them.", "values": {"mean_surface_energy_J_per_m2": null, "ionisation_energy_eV": null, "electron_affinity_eV": null}, "structure": {"cell": {"a": 4.311, "b": 18.846, "c": 12.849}, "sites": [["La", "4a", 0, 0.1113, 0], ["La", "4a", 0, 0.1251, 0.3807], ["Cu", "4a", 0, 0.4266, 0.2355], ["Sc", "4a", 0, 0.1895, 0.678], ["Te", "4a", 0, 0.0445, 0.6333], ["Te", "4a", 0, 0.288, 0.0255], ["Te", "4a", 0, 0.3064, 0.3366], ["Te", "4a", 0, 0.3497, 0.6874], ["Te", "4a", 0, 0.5, 0.4057]], "relaxed_in": "r²SCAN+rVV10", "starting_structure": "a calculated one from the Alexandria database", "slab": {"atoms": 90, "thickness_A": 22.1, "surface_cell": {"a": 4.31, "b": 27.45, "gamma": 85.5}}}, "ground_state": {"method": "r²SCAN+rVV10", "program": "dft", "energy_above_hull_meV_per_atom": 2, "magnetic_order": "none"}, "notes_on_the_results": {"notes": ["As cut, the slab seems to have an electric field inside, from a polar cut or from charge that passes between its sides, and it wasn't relaxed. Another termination of this face needn't have one. Such a field tilts a slab's levels, and makes its energy depend on its thickness. So its figures are unreliable, and none is given as a value.", "The remaining notes are on the crystal's structure and ground state.", "The ground state's band edges weren't searched for again with spin–orbit coupling, so its gap with that may be too wide."], "on_the_method": {"known_error": "None applies, since it gives no value."}}, "run_times": {"this_property": ["The learned potential PET-OMat, first guess at the structure, which DFT may not use (18 atoms): 10 s on 4 vCPUs (AMD EPYC).", "The learned potential PET-OMat, screening and relaxations of candidate slabs, 4 runs (at most 128 atoms): from 49 s (1 face) to 4.3 min (14 faces) on 16 vCPUs, summing to 10 min.", "r²SCAN+rVV10 relaxation in a fixed cell, 6 runs (cell with vacuum): from 59 s (54 atoms, 12 k-points, 4 steps) to 3.6 min (54 atoms, 6 k-points, 9 steps) on 16 vCPUs, summing to 12 min.", "r²SCAN+rVV10 relaxation in a fixed cell (90 atoms, 18 k-points, cell with vacuum, 8 steps): 9.3 min on 32 vCPUs (Intel Xeon).", "r²SCAN+rVV10 single point, 25 runs: from 20 s (18 atoms, 70 k-points) to 13 min (72 atoms, 42 k-points, cell with vacuum) on 16 vCPUs, summing to 98 min.", "r²SCAN+rVV10 single point with band energies, 4 runs: from 9 s (18 atoms, 60 k-points, bands at 1 k-point) to 16 min (90 atoms, 26 k-points, bands at 14 k-points, cell with vacuum) on 16 vCPUs, summing to 25 min.", "HSE06 single point, 2 runs (18 atoms, 60 k-points): 33 to 48 s each on 32 vCPUs (AMD EPYC).", "HSE06 single point, 2 runs (36 atoms, cell with vacuum): 69 s (4 k-points) and 10 min (8 k-points) on 16 vCPUs.", "Together these used 48 vCPU-hours.", "These runs were for 6 cuts of its faces together."]}}